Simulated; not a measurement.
{"formula": "Sc2O3", "space_group": "R-3c", "property": "band gap under pressure", "method": {"name": "r²SCAN, from cells of slightly less and more volume with the shape and atoms relaxed, at 0 K", "program": "dft", "known_error": "In our tests of r²SCAN on nine mostly stiff crystals without moments, the gap's dE/d ln V was on average 1.0 eV from the measured one and its dE/dP 7 meV per GPa, though a soft crystal's error per GPa can be many times that."}, "notes": ["The remaining notes are on the crystal's structure and ground state.", "The gap in r²SCAN is typically 20 to 30% too narrow, by our tests."], "caution": "The crystal's structure or ground state is in some doubt; see the notes after the results.", "values": {"gap_slope_with_pressure_meV_per_GPa": 15.3, "gap_slope_with_log_volume_eV": -2.86, "least_direct_gap_slope_with_log_volume_eV": -3.34, "hydrostatic_bulk_modulus_GPa": 187}, "measured": ["Measured on Sc2O3 (Ia-3): bulk modulus 154 GPa.", "Measured on Sc2O3 (Ia-3): bulk modulus 189 GPa (powder, equation of state).", "Measured on Sc2O3 (Ia-3): bulk modulus 198 GPa (single crystal, equation of state)."], "structure": {"cell": {"a": 5.333, "c": 14.222}, "sites": [["Sc", "12c", 0, 0, 0.1441], ["O", "18e", 0.2992, 0, 0.25]], "relaxed_in": "r²SCAN", "starting_structure": "a calculated one from the Materials Project"}, "ground_state": {"method": "r²SCAN", "program": "dft", "energy_above_hull_meV_per_atom": 37, "band_gap_eV": 4.75, "magnetic_order": "none"}, "notes_on_the_results": {"notes": ["With 2% less and more volume (steps of 0.02 in ln V), and the shape and atoms relaxed, the pressure changes by +3.89 and −3.60 GPa, which is a bulk modulus of 187 GPa. Each 1% of volume changes a by 0.27% and c by 0.46%.", "The r²SCAN gap changes by +56 meV when squeezed and by −58 meV when stretched, so dE/d ln V is −2.86 eV and dE/dP is 15.3 meV per GPa.", "The least direct gap changes by +66 meV when squeezed and by −68 meV when stretched, so its dE/d ln V is −3.34 eV and its dE/dP is 17.8 meV per GPa.", "The remaining notes are on the crystal's structure and ground state.", "The crystal lies 37 meV per atom above another structure of this formula, a measured one (COD 4501808) in space group Ia-3."]}, "run_times": {"this_property": ["r²SCAN relaxation in a fixed cell, 5 runs (10 atoms, 7×7×7 k-mesh): from 5 s (1 step) to 7 s (4 steps) on 16 vCPUs (AMD EPYC), summing to 31 s.", "r²SCAN single point with band energies, 3 runs (10 atoms, 108 k-points, bands at 40 k-points): 7 to 8 s each on 4 vCPUs (AMD EPYC), summing to 23 s.", "Together these used 9.8 vCPU-minutes."]}}